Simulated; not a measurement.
{"formula": "K3Y3PaS8", "space_group": "R-3m", "property": "effective masses", "method": {"name": "r²SCAN+rVV10 without spin–orbit coupling or phonons, as the bare bands' conductivity masses, averaged over each edge's carriers at 300 K", "program": "The DFT code and BoltzTraP2 26.3.1", "known_error": "We have no test on magnets or on bands as narrow as its holes', whose masses depend strongly on the functional, and whose real carriers often hop as small polarons."}, "notes": ["A carrier's mass is the harmonic mean over directions.", "The distance to the next band is the least at one k-point, among the states within 0.1 eV of the edge.", "A density-of-states mass is that of one band with both spins which would hold as many carriers.", "The moments are held in their order, which a real crystal may have lost at 300 K. Another order, even of nearly the same energy, can halve or double a heavy mass.", "Values are capped at 50 mₑ. A heavier mass is only rough, and the interpolation's noise can make it far too light.", "In reality an actinide's 5f bands are much changed by spin–orbit coupling and by correlation, which are left out, so the figures for any edge that is made of them are only a rough guide.", "The remaining notes are on the crystal's structure and ground state.", "Few compounds of Pa have been made, so a missing competing phase is likelier than usual.", "A partly filled 5f shell has several states in r²SCAN, and a calculation can end in one that is up to 0.1 eV per atom above the lowest, with another gap and another ranking of the magnetic orders.", "r²SCAN puts the filled 5f levels of protactinium too high and the empty ones too low, so the real gap may be much wider than r²SCAN's.", "With spin–orbit coupling a gap in r²SCAN+rVV10 is usually too narrow, so it needn't be nearer the real one than the gap without.", "r²SCAN+rVV10 can choose the wrong magnetic order, or give one to a crystal that really has none."], "caution": "Some of these results are doubtful; see the notes after them.", "structure": {"cell": {"a": 8.042, "c": 22.028}, "sites": [["K", "9d", 0.5, 0, 0.5], ["Y", "9e", 0.5, 0, 0], ["Pa", "3a", 0, 0, 0], ["S", "6c", 0, 0, 0.2659], ["S", "18h", 0.1659, 0.8341, 0.0669]], "relaxed_in": "r²SCAN+rVV10", "starting_structure": "a calculated one from the Alexandria database"}, "values": {"electron_mass_mₑ": 0.9, "electron_masses_by_direction_mₑ": {"in the ab plane": 0.88, "along c": 0.93}, "electron_density_of_states_mass_mₑ": 0.53, "effective_density_of_conduction_states_at_300_K_per_cm3": 9.6e+18, "conduction_bottom_at": "Γ", "distance_to_the_next_conduction_band_of_its_spin_eV": 0.14, "distance_to_the_conduction_bottom_of_the_other_spin_eV": 0.09, "hole_mass_mₑ": "over 50", "hole_masses_by_direction_mₑ": {"in the ab plane": "over 50", "along c": "over 50"}, "hole_density_of_states_mass_mₑ": 11, "effective_density_of_valence_states_at_300_K_per_cm3": 8.8e+20, "valence_top_at": "Γ", "distance_to_the_next_valence_band_of_its_spin_eV": 2.34, "distance_to_the_valence_top_of_the_other_spin_eV": 2.29}, "ground_state": {"method": "r²SCAN+rVV10", "program": "dft", "energy_above_hull_meV_per_atom": 21, "magnetic_order": "ferromagnetic", "kind_of_order_is_decided_in_this_method": false}, "notes_on_the_results": {"notes": ["Holes, whose edge lies at Γ: 56 mₑ in the ab plane and 440 along c, with a harmonic mean of 79. Their density-of-states mass, that of one band with both spins which would hold as many carriers as all their valleys do, is 10.7 mₑ. At the edge's own wavevector, the next band of its spin lies 2.34 eV lower. Among the states within 0.1 eV of the edge, that vertical distance is no smaller. The other spin's edge lies about 2.29 eV lower.", "The gap of these bands, 0.50 eV, is well under HSE06's, 1.80, so their edges may be other states than the real ones, or have other shapes.", "The remaining notes are on the crystal's structure and ground state.", "The ground state's moments on protactinium are the spins alone, without the orbital moments that spin–orbit coupling brings. The real moments on protactinium, and their order, may be quite different, or they may vanish.", "The magnetic order is undecided, since the lowest states are too close to rank with confidence. The spins lie 8.0 Å or more apart and hardly couple, so they would be paramagnetic at all but the lowest temperatures.", "The gap depends on the order: in r²SCAN+rVV10 and on the same k-points, another state, with opposed spins and no net moment, has a gap that is 0.06 eV wider."]}, "run_times": {"this_property": ["r²SCAN+rVV10 single point with band energies, 5 runs (15 atoms, 128 k-points, spin-polarised): from 19 s (bands at 19 k-points) to 53 s (bands at 320 k-points) on 16 vCPUs (Intel Xeon), summing to 2.8 min.", "BoltzTraP2, band interpolation and Boltzmann transport (15 atoms, 7 bands, 109 irreducible k-points): 4 s on 4 vCPUs (Intel Xeon).", "Together these used 45 vCPU-minutes."]}}